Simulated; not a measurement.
{"formula": "Rb3LaSc2Te6", "space_group": "C2/m", "property": "Bader charges", "method": {"name": "r²SCAN+rVV10, with Bader's analysis of the density", "program": "our DFT code", "known_error": "In our tests on over 100 crystals, our DFT code's and VASP's mean charges of an element differed by 0.01 e in the median, and by about 0.3 e at most, in perchlorates, where our DFT code's match a calculation with all the electrons."}, "notes": ["A Bader charge is not an oxidation state: in a salt it's usually smaller, and in an alloy it also counts how the atoms share the space.", "Our own script averages the atoms' charges, and gives any maximum of the density on a bond between two like atoms of a non-metal or metalloid to those atoms.", "The values leave out spin–orbit coupling.", "The remaining notes are on the crystal's structure and ground state.", "The gap in r²SCAN+rVV10 is typically 20 to 30% too narrow, by our tests.", "With spin–orbit coupling a gap in r²SCAN+rVV10 is usually too narrow, so it needn't be nearer the real one than the gap without."], "values": {"mean_charges_e": {"Rb": 0.77, "La": 1.75, "Sc": 1.73, "Te": -1.25}, "mean_basin_volumes_Å3": {"Rb": 29.7, "La": 23.4, "Sc": 12.3, "Te": 49.0}}, "structure": {"cell": {"a": 7.695, "b": 13.328, "c": 8.796, "beta": 107.05}, "sites": [["Rb", "2a", 0, 0, 0], ["Rb", "4g", 0, 0.3407, 0], ["La", "2d", 0, 0.5, 0.5], ["Sc", "4h", 0, 0.1676, 0.5], ["Te", "4i", 0.2089, 0, 0.6948], ["Te", "8j", 0.2443, 0.322, 0.698]], "relaxed_in": "r²SCAN+rVV10", "starting_structure": "a calculated one from the Alexandria database"}, "ground_state": {"method": "r²SCAN+rVV10", "program": "our DFT code", "energy_above_hull_meV_per_atom": 18, "magnetic_order": "none"}, "run_times": {"this_property": ["Our DFT code, r²SCAN+rVV10 single point with Bader charges (12 atoms, 100 k-points): 24 s on 16 vCPUs (Intel Xeon)."]}}